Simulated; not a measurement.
{"material": "amorphous Al₇₆Hf₁₈La₆ oxide", "family": "amorphous high-κ oxides", "design": {"base": "Al", "second": "Hf", "second_percent": 18, "third": "La", "third_percent": 6, "fourth": null, "fourth_percent": 0, "nitrogen": 0}, "nominal_atomic_percent": {"Al": 29.34, "Hf": 6.95, "La": 2.32, "O": 61.39}, "method": "One cell of this glass, which learned potentials quenched from the melt and DFT then relaxed. One cell's values scatter about the glass's. Springs kept the hot anions from pairing. So fast a quench leaves more disorder than a real glass has, and the composition may really crystallise or unmix. VASP then calculated the cells in r²SCAN+rVV10 at one k-point, without spin. A cell counts as relaxed if no force is over 0.15 eV/Å. A learned potential proposes how the ions follow a strain or a field, and directions in which it slides are pinned. That can leave one cell's modulus a fifth too high. The moduli are Voigt's averages, an upper bound. Neighbours are counted within 1.32 times the cation's usual distance to its three nearest anions, and their means are over the cations. The mean bond length averages each kind of bond's median. The formation energy is from the elements' crystals and molecules, whose runs had their own cutoff and k-meshes, with no correction. The electrons' responses are plain r²SCAN's. The spectrum is of independent electrons on a finer mesh, with the empty bands raised by HSE06's shift. Tauc's line is fitted where α is 30,000 to 200,000 per cm, and no gap is given where it ends well below the cells' lowest transitions. The index is at 633 nm, from ε∞ in a finite field, with that spectrum's dispersion.", "check_against_measurements": {"summary": "Against measurements on dense films and bulk glasses of oxides and oxynitrides, this method's mean error, and its root-mean-square error in a change, were: density 1% low and 5% (45 cases); Young's modulus 18% low and 21% (29 cases); index 1% high and 3% (34 cases); dielectric constant κ 3% low and 37% (76 cases); Tauc gap 13% low and 23% (31 cases, and 1 with no value). Over amorphous materials of all sorts, they were 1% high and 2% for 50 bond lengths, and 1% high and 13% for 53 coordination numbers. No formation energy or thermal conductivity was compared.", "properties": {"density": {"bar": "met", "least_change_taken_as_resolved": "12%"}, "Young's modulus": {"bar": "missed, with an error in a change of 21% (23% among films), against a bar of 11% and 64% for predicting no change", "least_change_taken_as_resolved": "26%"}, "refractive index": {"bar": "missed, with an error in a change of 4.1% among films, against a bar of 3.5% and 19% for predicting no change", "least_change_taken_as_resolved": "7%"}, "dielectric constant κ": {"bar": "missed, with an error in a change of 37% (45% among films), against a bar of 15% and 90% for predicting no change", "least_change_taken_as_resolved": "57%"}, "Tauc gap": {"bar": "missed, with an error in a change of 23%, against a bar of 9% and 39% for predicting no change", "least_change_taken_as_resolved": "26%"}, "mean bond length": {"bar": "missed, with an error in a change of 2.7% among films, against a bar of 2% and 22% for predicting no change", "least_change_taken_as_resolved": "4%"}, "mean coordination number": {"bar": "missed, with an error in a change of 13% (15% among films), against a bar of 10% and 69% for predicting no change", "least_change_taken_as_resolved": "17%"}}}, "atoms_in_the_cell": {"Al": 29, "Hf": 7, "La": 3, "O": 62}, "density_g_per_cm3": 4.968, "youngs_modulus_gpa": 150.893, "mean_coordination": 5.282, "mean_bond_length_angstrom": 1.972, "formation_energy_ev_per_atom": -3.388, "bulk_modulus_gpa": 121.394, "shear_modulus_gpa": 58.358, "failures": [], "structure_from_the_learned_potential": {"cubic_cell_side_angstrom": 10.468, "positions_angstrom": {"Al": [[4.953, 7.738, 0.944], [4.339, 6.481, 5.995], [9.094, 4.203, 9.57], [8.657, 8.91, 4.304], [8.615, 4.158, 2.142], [0.905, 2.491, 8.392], [2.54, 4.325, 4.406], [3.19, 9.686, 2.38], [8.275, 10.094, 8.759], [10.408, 2.971, 3.813], [6.349, 0.35, 0.645], [10.248, 5.5, 5.003], [7.874, 8.923, 1.689], [2.654, 2.106, 2.271], [4.235, 9.374, 5.424], [0.511, 7.897, 2.876], [7.261, 6.05, 0.17], [6.321, 2.339, 9.244], [4.343, 1.667, 4.363], [3.068, 8.779, 7.652], [2.049, 7.562, 0.025], [5.897, 0.356, 6.964], [0.959, 10.078, 8.774], [7.638, 3.931, 5.242], [1.492, 10.451, 4.463], [2.614, 1.225, 6.916], [5.694, 7.748, 3.611], [1.008, 5.524, 8.035], [0.21, 8.001, 6.149]], "Hf": [[9.488, 0.765, 6.117], [1.344, 4.871, 1.425], [9.624, 7.685, 10.04], [4.054, 5.756, 9.191], [7.47, 1.612, 3.506], [3.366, 1.709, 9.952], [4.5, 3.673, 7.089]], "La": [[5.125, 4.244, 2.126], [7.447, 6.775, 7.074], [10.298, 0.589, 1.386]], "O": [[2.832, 0.613, 1.155], [1.0, 1.407, 9.791], [9.532, 8.95, 2.691], [0.349, 7.124, 4.415], [2.691, 5.083, 7.892], [5.289, 1.729, 0.264], [7.021, 0.579, 9.532], [8.887, 9.593, 0.18], [5.349, 0.44, 5.257], [5.003, 3.866, 9.186], [3.338, 8.399, 1.125], [0.131, 9.64, 5.355], [5.759, 7.127, 5.21], [0.737, 6.983, 1.403], [7.254, 8.41, 3.33], [0.742, 6.536, 9.433], [5.24, 1.721, 7.916], [4.873, 9.372, 7.181], [7.6, 0.365, 1.904], [0.848, 1.629, 6.854], [5.669, 6.633, 10.198], [2.995, 0.758, 3.522], [7.643, 0.215, 7.096], [8.436, 8.321, 8.563], [2.702, 2.593, 8.232], [3.281, 7.692, 9.059], [7.876, 3.082, 9.181], [0.086, 4.014, 8.514], [2.998, 3.208, 0.808], [1.074, 2.88, 2.343], [2.701, 10.288, 5.8], [8.58, 5.287, 5.676], [0.343, 1.283, 4.205], [7.198, 3.838, 3.521], [5.301, 6.66, 2.315], [6.234, 3.624, 6.195], [8.246, 0.117, 4.569], [6.037, 9.122, 0.971], [8.766, 2.539, 5.186], [9.839, 0.185, 8.174], [8.197, 7.271, 0.989], [0.923, 4.025, 5.037], [7.225, 4.596, 1.095], [3.563, 2.314, 5.868], [2.855, 5.822, 0.358], [1.189, 8.709, 7.556], [9.822, 4.743, 3.315], [3.29, 7.851, 6.064], [2.745, 0.05, 8.432], [8.415, 5.839, 9.296], [2.32, 5.357, 3.013], [9.836, 4.352, 0.715], [9.038, 2.411, 2.468], [0.886, 9.023, 10.225], [4.369, 8.965, 3.641], [1.578, 9.299, 3.043], [5.143, 5.882, 7.449], [3.517, 3.131, 3.495], [8.823, 8.065, 5.821], [3.791, 4.944, 5.43], [5.56, 1.845, 3.046], [0.285, 6.255, 6.66]]}}, "structure_relaxed_by_dft": {"cubic_cell_side_angstrom": 10.477, "positions_angstrom": {"Al": [[4.956, 7.748, 0.935], [4.339, 6.494, 6.007], [9.11, 4.208, 9.572], [8.668, 8.916, 4.312], [8.625, 4.148, 2.143], [0.901, 2.493, 8.398], [2.544, 4.337, 4.404], [3.191, 9.694, 2.372], [8.276, 10.103, 8.762], [10.418, 2.968, 3.82], [6.356, 0.356, 0.651], [10.262, 5.506, 5.002], [7.891, 8.934, 1.696], [2.663, 2.108, 2.264], [4.24, 9.373, 5.432], [0.514, 7.907, 2.874], [7.27, 6.057, 0.186], [6.325, 2.344, 9.251], [4.339, 1.662, 4.365], [3.065, 8.789, 7.667], [2.048, 7.565, 0.026], [5.895, 0.358, 6.974], [0.961, 10.088, 8.783], [7.646, 3.924, 5.25], [1.492, 10.458, 4.461], [2.615, 1.22, 6.919], [5.697, 7.773, 3.612], [1.019, 5.528, 8.04], [0.217, 8.007, 6.159]], "Hf": [[9.504, 0.76, 6.12], [1.341, 4.864, 1.43], [9.631, 7.691, 10.049], [4.055, 5.761, 9.205], [7.473, 1.603, 3.522], [3.388, 1.734, 9.951], [4.486, 3.682, 7.093]], "La": [[5.128, 4.259, 2.152], [7.469, 6.766, 7.083], [10.32, 0.594, 1.382]], "O": [[2.856, 0.62, 1.143], [0.996, 1.409, 9.798], [9.541, 8.956, 2.696], [0.356, 7.129, 4.415], [2.703, 5.084, 7.889], [5.3, 1.743, 0.272], [7.026, 0.582, 9.541], [8.895, 9.596, 0.182], [5.351, 0.444, 5.264], [4.987, 3.852, 9.201], [3.337, 8.398, 1.126], [0.136, 9.64, 5.356], [5.748, 7.175, 5.226], [0.732, 6.985, 1.402], [7.26, 8.431, 3.335], [0.747, 6.549, 9.433], [5.235, 1.721, 7.934], [4.861, 9.395, 7.197], [7.604, 0.367, 1.912], [0.849, 1.624, 6.863], [5.676, 6.628, 10.211], [2.992, 0.76, 3.514], [7.642, 0.222, 7.1], [8.428, 8.327, 8.571], [2.701, 2.599, 8.234], [3.289, 7.7, 9.074], [7.886, 3.085, 9.177], [0.091, 4.024, 8.516], [2.988, 3.221, 0.806], [1.078, 2.873, 2.354], [2.706, 10.301, 5.794], [8.594, 5.283, 5.675], [0.34, 1.284, 4.227], [7.222, 3.837, 3.52], [5.31, 6.677, 2.317], [6.228, 3.619, 6.179], [8.259, 0.114, 4.579], [6.045, 9.131, 0.966], [8.781, 2.539, 5.19], [9.846, 0.174, 8.182], [8.203, 7.28, 0.999], [0.928, 4.032, 5.035], [7.232, 4.596, 1.103], [3.568, 2.311, 5.874], [2.844, 5.823, 0.35], [1.19, 8.718, 7.565], [9.841, 4.744, 3.308], [3.285, 7.86, 6.083], [2.743, 0.055, 8.436], [8.431, 5.846, 9.323], [2.343, 5.354, 3.001], [9.845, 4.336, 0.71], [9.05, 2.403, 2.48], [0.889, 9.03, 10.235], [4.365, 8.982, 3.641], [1.574, 9.317, 3.031], [5.145, 5.885, 7.456], [3.512, 3.128, 3.506], [8.831, 8.073, 5.833], [3.794, 4.956, 5.432], [5.559, 1.856, 3.055], [0.285, 6.259, 6.665]]}}, "run_times": ["melt and quench on the learned potential PET-MAD-S 1.6 (with VASP's single points, to correct its pressure), 6 runs (101 atoms): 6,147 to 8,657 s each on 4 vCPUs (AMD EPYC).", "r²SCAN+rVV10 relaxation in VASP, 6 runs (101 atoms): 241 to 598 s each on 16 vCPUs (AMD EPYC).", "r²SCAN response to a field in VASP, 4 runs (101 atoms): 1,224 to 1,772 s each on 16 vCPUs (AMD EPYC).", "r²SCAN+rVV10 force constants in VASP, 4 runs (101 atoms): 571 to 893 s each on 16 vCPUs (AMD EPYC).", "r²SCAN+rVV10 elastic constants in VASP, 6 runs (101 atoms): 935 to 1,313 s each on 16 vCPUs (AMD EPYC).", "HSE06 levels in VASP, 4 runs (101 atoms): 147 to 249 s each on 16 vCPUs (AMD EPYC, Intel Xeon).", "r²SCAN optical spectrum in VASP, 4 runs (101 atoms): 574 to 758 s each on 16 vCPUs (AMD EPYC)."]}